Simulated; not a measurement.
{"property": "hyperfine couplings of a paramagnetic defect, as ESR and ENDOR would see them", "host": "4H-SiC", "formula": "SiC", "defect": "an interstitial H", "symbol": "H_i", "charge": 0, "spin_S": "1/2", "method": "Every coupling is calculated by DFT, and not measured, in the plane-wave PAW program VASP 6.6.1 (a patched build), with the tensors as in Szász, Hornos, Marsman and Gali (Phys. Rev. B 88, 075202). Each is under its method's name: the screened hybrid HSE06; DD-PBE0, an unscreened hybrid with a share of 1/ε∞ = 0.151 of exact exchange (with ε∞ from r²SCAN in our DFT code); the meta-GGA r²SCAN; or the GGA PBEsol. With less exact exchange a trapped carrier tends to spread further. The cell has 160 sites, on r²SCAN's lattice from our DFT code, with the Γ point alone, a cutoff of 400 eV and the PAW files C, H and Si_GW. The starting structure and the spin came from an earlier search over sites, shapes and spins, in r²SCAN and HSE06 in our DFT code. HSE06 relaxed it at that spin, aiming at forces under 0.05 eV/Å. Each method was then made self-consistent at that one structure and spin, from HSE06's orbitals. To show the one k-point's error, which is probably smaller in the hybrids, PBEsol was also run on a 2×2×2 Monkhorst–Pack mesh. The contact term includes VASP's perturbative term for the core's polarisation at C, which VASP finds with a GGA's potential in every method. It leaves out the frozen core's polarisation at Si. The calculation is scalar-relativistic, with no spin–orbit coupling, and so has no g shift and no orbital term. It has no vibrations either. Nuclear spins, moments and abundances are from EasySpin's table, after Stone (IAEA INDC(NDS)-0658 and 0650).", "lab_check": "For nuclei other than transition-metal guests' own, the method passed its check against 73 measured couplings of 45 centres: HSE06's median error in a coupling's size was 7%, with 65 within 30%. DD-PBE0's was 7%, r²SCAN's 10% and PBEsol's 19%. HSE06's median error in 16 measured quadrupole couplings' sizes was 8%, and 58 of 71 centres had the point group of their source's model. Signs weren't checked, and many of the measured values were read from abstracts or from others' tables. Another 8 measured centres have no finished calculation.", "known_error": "In tests in HSE06 on a few centres, the largest coupling of the atom with the most spin changed by up to 7% in a cell twice as large (5 centres, in SiC, AlN, Si₃N₄ and HfO₂), by up to 3% with a higher cutoff and finer grids (9 centres), and by under 1% when relaxed further (10). In the first two of those tests, weaker couplings changed by up to 11% and 6%. All of those were at the Γ point. For five more centres in smaller cells of InGaZnO₄, In₂O₃ and ZnO, three of them at a mean-value point, the higher cutoff and finer grids changed none by over 4%. In narrower gaps the spin reaches further, and the errors are larger: for Se⁺ in Si, in PBEsol, 512 sites on a mesh changed the nearest Si's coupling by about 20%, and a weaker one by over a factor of two. Each PAW file was tested on a few small radicals or free ions, against all-electron X2C in PySCF in the same functional, with the coupling's operator by our own code. Each isotope below has VASP's error in a for the worst test with s-like spin, and for the worst with pure p or d spin, whose a comes from polarisation alone, where there was such a test. Those errors are percentages of the all-electron HSE06 value, and a positive one lies on the side away from zero. With p or d spin, much of r²SCAN's and PBEsol's difference from HSE06 in a is this error in the core's treatment, so b and the atoms' spins compare the functionals more fairly. The field gradients weren't tested in that way. Quadrupole couplings of B, Zn, Ga, Ge and In may be somewhat off. Searching 61 defects again, with three times the random moves, found a lower state at 7 of their 183 stable charges (4%).", "definitions": "Couplings are for H = S·A·I, with the state's whole spin S, and include the sign of the isotope's magnetic moment. The isotropic part a is the contact term. The axial part b is half of the dipolar principal value of largest size, so an axial tensor has a + 2b along its axis and a − b across it. At g = 2, 28.0 MHz splits a line by 1 mT. Vzz is the electric field gradient's principal value of largest size, and η is |Vxx − Vyy|/|Vzz|. In the methods other than HSE06, b and Vzz are from the principal values whose axes lie nearest to HSE06's. An atom's spin is the net spin, in electrons, of all the space that is nearer to it than to any other atom, so a vacancy's is shared among its neighbours. The parts by angular momentum are those within its PAW sphere, which misses much of a diffuse orbital and can take in some of a neighbour's. Places are in Å from the defect's middle. They and the axes are in the Cartesian frame of the primitive cell below. A small v is a vacancy.", "notes": ["In the search this charge was never the lowest, at any Fermi level in the gap, so it would be seen only out of equilibrium, as after light or irradiation."], "structure_in_HSE06": {"in_words": "One H lies between the sites, with 3 Si at 1.94 Å and 6 C at 2.09 to 2.31 Å.", "atoms_as_element_x_y_z_spin": ["H 0.00 0.00 0.00 0.48", "Si 0.00 -1.76 -0.81 0.01", "Si 1.53 0.88 -0.81 0.01", "Si -1.53 0.88 -0.81 0.01", "C 0.00 -1.78 1.10 0.04", "C 1.54 0.89 1.10 0.04", "C -1.55 0.89 1.10 0.04", "C 1.55 -0.90 -1.45 0.04", "C -1.56 -0.90 -1.45 0.04", "C 0.00 1.80 -1.45 0.04", "Si 1.54 -0.89 1.73 0.00", "Si -1.55 -0.89 1.72 0.00", "Si 0.00 1.79 1.72 0.00"]}, "spin_on_all_atoms_by_element": {"HSE06": {"C": 0.35, "H": 0.48, "Si": 0.17}, "DD-PBE0": {"C": 0.36, "H": 0.46, "Si": 0.18}, "r²SCAN": {"C": 0.36, "H": 0.47, "Si": 0.17}, "PBEsol": {"C": 0.38, "H": 0.42, "Si": 0.21}, "PBEsol on the mesh": {"C": 0.39, "H": 0.41, "Si": 0.2}}, "isotopes": {"¹H": {"I": "1/2", "γ/2π_MHz/T": 42.577, "natural_abundance_percent": 99.9885, "tests_on_radicals": {"with s-like spin": {"all_electron_a_in_HSE06_MHz": 1440, "VASP's_error_percent": {"HSE06": 0, "r²SCAN": 1, "PBEsol": 0}}}}, "²⁹Si": {"I": "1/2", "γ/2π_MHz/T": -8.465, "natural_abundance_percent": 4.6832, "tests_on_radicals": {"with s-like spin": {"all_electron_a_in_HSE06_MHz": -416, "VASP's_error_percent": {"HSE06": 1, "r²SCAN": -5, "PBEsol": 2}}, "with pure p spin": {"all_electron_a_in_HSE06_MHz": -145, "VASP's_error_percent": {"HSE06": 3, "r²SCAN": -15, "PBEsol": 8}}, "VASP's_error_in_b_in_HSE06_percent": -1}}, "¹³C": {"I": "1/2", "γ/2π_MHz/T": 10.708, "natural_abundance_percent": 1.07, "tests_on_radicals": {"with s-like spin": {"all_electron_a_in_HSE06_MHz": 288, "VASP's_error_percent": {"HSE06": 1, "r²SCAN": 9, "PBEsol": 5}}, "with pure p spin": {"all_electron_a_in_HSE06_MHz": 83.2, "VASP's_error_percent": {"HSE06": 5, "r²SCAN": 40, "PBEsol": 19}}, "VASP's_error_in_b_in_HSE06_percent": 3}}}, "about_the_shells": "No symmetry was imposed on the runs. The approximate point group has those of the crystal's operations that keep the nearby atoms within 0.07 Å (0.2 Å in a flexible network, if its bonds match), and the main spins and their couplings within 15%, in HSE06 or on a mesh if one was run. Spins and tensors are averaged over it, since the supercell and its k-point often have less symmetry than the defect. Where they split like nuclei by more than that, the group found is too low. A shell is the nuclei of one element that lie about as far from the defect's middle and whose principal values match within about 5% of the largest, by symmetry or by chance. Its values are their mean, and its place, neighbours and axis are those of one of them. Only the defect's own atoms, those with the most spin and the most strongly coupled are given, and none that lies nearly as close to the defect's image in the next cell. The values are for one frozen structure, whose spin can be gathered on fewer atoms than ESR finds. A real centre that hops or tunnels between like distortions shows their average, and one on another of the host's sites may differ.", "approximate_point_group": "C3v", "shells": [{"nucleus": "¹H", "count": 1, "role": "the defect's own and the one with the most spin in HSE06", "place_Å": "0.00 0.00 0.00", "neighbours": "3 Si at 1.94 Å and 3 C at 2.09 to 2.10 Å", "spin_on_each_atom": {"HSE06": 0.482, "DD-PBE0": 0.463, "r²SCAN": 0.466, "PBEsol": 0.417, "PBEsol on the mesh": 0.414}, "spin_in_its_sphere_in_HSE06": {"s": 0.275, "p": 0.002}, "isotropic_a_MHz": {"HSE06": 1054, "DD-PBE0": 1013, "r²SCAN": 1058, "PBEsol": 882, "PBEsol on the mesh": 878}, "axial_b_MHz": {"HSE06": 0.08, "DD-PBE0": 0.07, "r²SCAN": 0.15, "PBEsol": -0.05, "PBEsol on the mesh": -0.17}, "principal_values_in_HSE06_MHz": [1054, 1054, 1054]}, {"nucleus": "²⁹Si", "count": 3, "place_Å": "0.00 -3.56 1.72", "from_the_nearest_atom_with_the_most_spin_Å": 3.95, "neighbours": "4 C at 1.88 to 1.89 Å", "spin_on_each_atom": {"HSE06": 0.017, "DD-PBE0": 0.017, "r²SCAN": 0.018, "PBEsol": 0.018, "PBEsol on the mesh": 0.017}, "spin_in_its_sphere_in_HSE06": {"s": 0.004, "p": 0.009, "d": 0.001}, "isotropic_a_MHz": {"HSE06": -29.4, "DD-PBE0": -29.5, "r²SCAN": -32.1, "PBEsol": -30.4, "PBEsol on the mesh": -26.8}, "axial_b_MHz": {"HSE06": -3.42, "DD-PBE0": -3.41, "r²SCAN": -3.51, "PBEsol": -3.29, "PBEsol on the mesh": -3.27}, "principal_values_in_HSE06_MHz": [-36.2, -26.0, -25.8], "axis_of_b_in_HSE06": "0.00 0.95 -0.32"}, {"nucleus": "²⁹Si", "count": 3, "place_Å": "0.00 -1.76 -0.81", "from_the_nearest_atom_with_the_most_spin_Å": 1.94, "neighbours": "4 C at 1.89 to 1.91 Å and 1 H at 1.94 Å", "spin_on_each_atom": {"HSE06": 0.015, "DD-PBE0": 0.016, "r²SCAN": 0.013, "PBEsol": 0.02, "PBEsol on the mesh": 0.019}, "spin_in_its_sphere_in_HSE06": {"s": 0.003, "p": -0.005, "d": 0.013}, "isotropic_a_MHz": {"HSE06": -31.6, "DD-PBE0": -34.2, "r²SCAN": -32.6, "PBEsol": -39.6, "PBEsol on the mesh": -38.2}, "axial_b_MHz": {"HSE06": 0.66, "DD-PBE0": 0.52, "r²SCAN": 1.04, "PBEsol": 0.14, "PBEsol on the mesh": 0.11}, "principal_values_in_HSE06_MHz": [-32.4, -32.2, -30.3], "axis_of_b_in_HSE06": "0.00 0.83 0.56"}, {"nucleus": "¹³C", "count": 3, "place_Å": "0.00 -1.78 1.10", "from_the_nearest_atom_with_the_most_spin_Å": 2.09, "neighbours": "4 Si at 1.88 to 1.91 Å and 1 H at 2.09 Å", "spin_on_each_atom": {"HSE06": 0.039, "DD-PBE0": 0.039, "r²SCAN": 0.04, "PBEsol": 0.04, "PBEsol on the mesh": 0.04}, "spin_in_its_sphere_in_HSE06": {"s": 0.004, "p": 0.019}, "isotropic_a_MHz": {"HSE06": 21.2, "DD-PBE0": 20.1, "r²SCAN": 24.5, "PBEsol": 18.1, "PBEsol on the mesh": 16.2}, "core's_part_of_a_in_HSE06_MHz": -3.46, "axial_b_MHz": {"HSE06": 4.27, "DD-PBE0": 4.28, "r²SCAN": 4.47, "PBEsol": 4.19, "PBEsol on the mesh": 4.21}, "principal_values_in_HSE06_MHz": [29.7, 16.9, 16.9], "axis_of_b_in_HSE06": "0.00 -0.64 0.76"}, {"nucleus": "¹³C", "count": 3, "place_Å": "-1.56 -0.90 -1.45", "from_the_nearest_atom_with_the_most_spin_Å": 2.31, "neighbours": "4 Si at 1.88 to 1.89 Å", "spin_on_each_atom": {"HSE06": 0.037, "DD-PBE0": 0.037, "r²SCAN": 0.038, "PBEsol": 0.036, "PBEsol on the mesh": 0.038}, "spin_in_its_sphere_in_HSE06": {"s": 0.003, "p": 0.019}, "isotropic_a_MHz": {"HSE06": 17.5, "DD-PBE0": 16.8, "r²SCAN": 20.2, "PBEsol": 15.7, "PBEsol on the mesh": 14.4}, "core's_part_of_a_in_HSE06_MHz": -3.54, "axial_b_MHz": {"HSE06": 4.18, "DD-PBE0": 4.11, "r²SCAN": 4.4, "PBEsol": 3.81, "PBEsol on the mesh": 4.05}, "principal_values_in_HSE06_MHz": [25.9, 13.5, 13.2], "axis_of_b_in_HSE06": "0.70 0.41 0.59"}, {"nucleus": "¹³C", "count": 3, "place_Å": "0.00 -3.55 -1.44", "from_the_nearest_atom_with_the_most_spin_Å": 3.83, "neighbours": "4 Si at 1.88 to 1.89 Å", "spin_on_each_atom": {"HSE06": 0.018, "DD-PBE0": 0.018, "r²SCAN": 0.018, "PBEsol": 0.019, "PBEsol on the mesh": 0.019}, "spin_in_its_sphere_in_HSE06": {"s": 0.003, "p": 0.01}, "isotropic_a_MHz": {"HSE06": 16.2, "DD-PBE0": 16.5, "r²SCAN": 17.2, "PBEsol": 17.6, "PBEsol on the mesh": 18.5}, "core's_part_of_a_in_HSE06_MHz": -1.51, "axial_b_MHz": {"HSE06": 1.82, "DD-PBE0": 1.84, "r²SCAN": 1.87, "PBEsol": 1.83, "PBEsol on the mesh": 1.87}, "principal_values_in_HSE06_MHz": [19.8, 14.4, 14.4], "axis_of_b_in_HSE06": "0.00 0.91 0.43"}, {"nucleus": "²⁹Si", "count": 3, "place_Å": "-1.55 -0.89 1.72", "from_the_nearest_atom_with_the_most_spin_Å": 2.48, "neighbours": "4 C at 1.88 to 1.89 Å", "spin_on_each_atom": {"HSE06": 0.004, "DD-PBE0": 0.004, "r²SCAN": 0.004, "PBEsol": 0.004, "PBEsol on the mesh": 0.005}, "spin_in_its_sphere_in_HSE06": {"s": 0.002, "p": 0.002, "d": -0.001}, "isotropic_a_MHz": {"HSE06": -15.6, "DD-PBE0": -15.6, "r²SCAN": -15.5, "PBEsol": -15.4, "PBEsol on the mesh": -15.4}, "axial_b_MHz": {"HSE06": -1.35, "DD-PBE0": -1.31, "r²SCAN": -1.34, "PBEsol": -1.22, "PBEsol on the mesh": -1.26}, "principal_values_in_HSE06_MHz": [-18.3, -14.4, -14.1], "axis_of_b_in_HSE06": "-0.64 -0.37 0.68"}, {"nucleus": "²⁹Si", "count": 3, "place_Å": "3.08 -1.78 -0.81", "from_the_nearest_atom_with_the_most_spin_Å": 3.65, "neighbours": "4 C at 1.88 to 1.90 Å", "spin_on_each_atom": {"HSE06": 0.005, "DD-PBE0": 0.006, "r²SCAN": 0.005, "PBEsol": 0.007, "PBEsol on the mesh": 0.006}, "spin_in_its_sphere_in_HSE06": {"s": 0.001, "p": 0.001, "d": 0.001}, "isotropic_a_MHz": {"HSE06": -8.78, "DD-PBE0": -9.35, "r²SCAN": -9.05, "PBEsol": -11.0, "PBEsol on the mesh": -9.06}, "axial_b_MHz": {"HSE06": -0.67, "DD-PBE0": -0.69, "r²SCAN": -0.68, "PBEsol": -0.68, "PBEsol on the mesh": -0.68}, "principal_values_in_HSE06_MHz": [-10.1, -8.2, -8.01], "axis_of_b_in_HSE06": "0.81 -0.47 0.37"}], "agreement_between_methods": {"about": "Each is against HSE06. The overlap is 1 − Σ|s − s′|/Σ(|s| + |s′|) over all atoms, and is 1 where their spins are the same. The counts and the mean are over the shells above that have a principal value of 5 MHz or more in HSE06, and the mean is of the changes' sizes, in the principal value whose axis lies nearest to that of HSE06's largest.", "DD-PBE0": {"overlap_of_the_atoms'_spins": 0.98, "shells_with_the_same_sign_of_a": "8 of 8", "same_strongest_shell": true, "mean_change_in_the_largest_principal_value_percent": 3}, "r²SCAN": {"overlap_of_the_atoms'_spins": 0.98, "shells_with_the_same_sign_of_a": "8 of 8", "same_strongest_shell": true, "mean_change_in_the_largest_principal_value_percent": 6}, "PBEsol": {"overlap_of_the_atoms'_spins": 0.93, "shells_with_the_same_sign_of_a": "8 of 8", "same_strongest_shell": true, "mean_change_in_the_largest_principal_value_percent": 12}}, "host_crystal": {"space_group": "P6_3mc", "primitive_cell_Å": ["3.0779 0.0000 0.0000", "-1.5390 2.6655 0.0000", "0.0000 0.0000 10.0772"], "supercell_matrix": [[0, 4, 0], [2, -1, -1], [-5, -2, 0]], "nearest_image_Å": 12.3}, "run_times": ["a rough start in PBEsol or PBEsol+U, an HSE06 relaxation, and the couplings in HSE06 and then in the three other methods, and in PBEsol on a mesh, in VASP (161 atoms): 2,634 s on 16 vCPUs (AMD EPYC)."]}